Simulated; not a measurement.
{"formula": "Tl4LaNp3O12", "space_group": "Im-3m", "property": "relaxed structure and formation energy", "method": {"name": "r²SCAN", "program": "dft", "known_error": "On compounds of Pa to Cm in our tests, with or without rVV10, it missed over 50 measured formation enthalpies by 0.07 to 0.08 eV per atom and 147 volumes by 2.2% on average."}, "notes": ["A learned potential took the relaxation's first steps, and DFT finished it. No distortion of lower symmetry was looked for, except any that an order of spins or orbitals brings, so the crystal may be unstable against one.", "The values with spin–orbit coupling rest on a further run, with no atom moved and the spins started along c. All the others leave it out. With Pa to Cm we haven't tested the coupling's effect on the formation energy against measurement, and it can differ much between functionals and between programs.", "The hull is built from a list of measured and predicted phases of these elements, in the same method. Most of those were relaxed by a learned potential and then loosely by DFT, which in a few left the potential's cell as it was.", "In our tests the cohesive energies of Th to Cm missed by up to 1 eV per atom.", "Without spin–orbit coupling, which lowers free atoms of Tl, Pb, Bi and Po, the cohesive energy is too high.", "A label such as O1 counts that element's sites, in the structure's order.", "Our list of phases has no other structure of this formula, so none was compared.", "A partly filled 5f shell has several states in r²SCAN, and a calculation can end in one that is up to 0.1 eV per atom above the lowest, with another gap and another ranking of the magnetic orders.", "The moments on neptunium are the spins alone, without the orbital moment, which opposes the spin and is usually as large or larger. The real moments on neptunium, and their order, may be quite different, or they may vanish.", "Neptunium has no stable isotope, so this crystal is radioactive.", "Its band edges weren't searched for again with spin–orbit coupling, so its gap with that may be too wide. Its two gaps alone don't show whether spin–orbit coupling has inverted the bands.", "With spin–orbit coupling a gap in r²SCAN is usually too narrow, unless the bands are inverted, so it needn't be nearer the real one than the gap without.", "r²SCAN can choose the wrong magnetic order, or give one to a crystal that really has none."], "caution": "Some of these results are doubtful; see the notes after them.", "structure": {"cell": {"a": 8.715}, "sites": [["Tl", "8c", 0.25, 0.25, 0.25], ["La", "2a", 0, 0, 0], ["Np", "6b", 0, 0.5, 0.5], ["O", "12d", 0.25, 0, 0.5], ["O", "12e", 0.2739, 0, 0]], "relaxed_in": "r²SCAN", "before_relaxation": {"source": "a calculated one from the Alexandria database", "space_group": "Im-3m", "cell": {"a": 8.771}, "sites": [["Tl", "8c", 0.25, 0.25, 0.25], ["La", "2a", 0, 0, 0], ["Np", "6b", 0, 0.5, 0.5], ["O", "12d", 0.25, 0, 0.5], ["O", "12e", 0.2733, 0, 0]]}}, "values": {"formation_energy_eV_per_atom": -2.537, "energy_above_hull_meV_per_atom": 33, "cohesive_energy_eV_per_atom": 5.51, "band_gap_eV": 0.48, "density_g_per_cm3": 9.33, "volume_Å3_per_atom": 16.55, "magnetic_order": "antiferromagnetic", "kind_of_order_is_decided_in_this_method": true, "net_moment_μB_per_formula_unit": 0.0, "formation_energy_with_spin_orbit_eV_per_atom": -2.535, "band_gap_with_spin_orbit_eV": 0.1, "dimensions_of_bonding": 3, "is_polar": false, "nearest_neighbours_Å": {"Np–O": 1.97, "La–O": 2.39, "Tl–O": 3.08}, "neighbours": {"Tl": "12 O (6 at 3.08 and 6 at 3.09 Å) [TlO₁₂ cuboctahedron]", "La": "6 O at 2.39 Å [LaO₆ octahedron]", "Np": "6 O (2 at 1.97 and 4 at 2.18 Å) [NpO₆ octahedron, uneven bonds]", "O1": "2 Np at 2.18 Å (180° apart) and 4 Tl at 3.08 Å", "O2": "1 Np at 1.97 Å, 1 La at 2.39 Å and 4 Tl at 3.09 Å"}, "shortest_distances_of_other_pairs_Å": {"Tl–La": 3.77, "Tl–Np": 3.77}, "lowest_mixture_of_other_formulas": [{"formula": "Tl2NpO4", "space_group": "I4/mmm", "share_of_atoms": 0.7, "formation_energy_eV_per_atom": -2.129, "structure_is_by_analogy": true}, {"formula": "LaNpO4", "space_group": "R-3m", "share_of_atoms": 0.3, "formation_energy_eV_per_atom": -3.599, "structure_is_by_analogy": true}], "energy_above_that_mixture_meV_per_atom": 33}, "notes_on_the_results": {"notes": ["Through its 12 O, Tl shares faces with 6 Tl, 2 La and 6 Np, and corners with 12 Tl. Through its 6 O, La shares faces with 8 Tl, and corners with 6 Np. Through its 6 O, Np shares faces with 8 Tl, and corners with 2 La and 4 Np (Np–O–Np 180°).", "The formation energy is relative to hcp Tl, double hcp La, α-Np and O₂ molecules.", "In its magnetic order, a distortion shifts atoms by up to 0.08 Å, which is averaged out in the structure that is given. Before that averaging, 2/3 of Np has 6 O (2 at 1.97, 2 at 2.10 and 2 at 2.18 Å) and 1/3 has 6 O (2 at 1.96 and 4 at 2.26 Å).", "Whether the band gap is direct is left open, since the calculated cell, of 40 atoms, is nearly 8 copies of a smaller one, whose bands it folds together. r²SCAN puts the filled 5f levels of neptunium too high and the empty ones too low, so the real gap may be much wider than r²SCAN's, as it was by 1.5 to 2 eV in our tests of three dioxides."]}, "run_times": {"relaxation_and_ground_state": ["The learned potential PET-OMat, first guess at the structure, which DFT may not use (20 atoms): 11 s on 4 vCPUs (AMD EPYC).", "r²SCAN single point, 11 runs (20 atoms): from 18 s (5×5×5 k-mesh, light settings) to 1.9 min (4×4×4 k-mesh, spin-polarised, light settings) on 4 vCPUs (Intel Xeon), summing to 9.8 min.", "r²SCAN single point, 23 runs (spin-polarised): from 17 s (20 atoms, 3×3×3 k-mesh) to 7.6 min (20 atoms, 7×7×7 k-mesh) on 16 vCPUs, summing to 36 min.", "r²SCAN relaxation, 11 runs (spin-polarised): from 40 s (20 atoms, 5×5×5 k-mesh, 5 steps) to 12 min (20 atoms, 256 k-points, 7 steps) on 16 vCPUs, summing to 56 min.", "r²SCAN single point with band energies, 3 runs (40 atoms, spin-polarised): from 32 s (54 k-points, bands at 6 k-points) to 2.1 min (54 k-points, bands at 44 k-points) on 16 vCPUs, summing to 3.7 min.", "r²SCAN+SOC single point with band energies (40 atoms, 3×3×3 k-mesh, bands at 12 k-points): 13 min on 16 vCPUs (Intel Xeon).", "Together these used 30 vCPU-hours."]}}